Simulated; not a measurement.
{"formula": "TiSe2", "space_group": "P6_3mc", "property": "plasma frequency and Fermi velocity", "method": {"name": "r²SCAN+rVV10", "program": "The DFT code and BoltzTraP2 26.3.1", "known_error": "In our tests on 28 metals, its plasma frequencies missed the measured ones by 13% in the median and were mostly too high, most of all in the magnets Fe and FeSn, at 1.7 and 2.6 times the measured."}, "notes": ["BoltzTraP2 interpolated the bands from 1944 irreducible k-points. The sums over the Fermi surface are at 300 K, without spin–orbit coupling. The plasma frequency is Drude's, unscreened. All electrons are taken to have one mean free path λ, which isn't calculated. Correlations that make electrons heavier are left out."], "caution": "The crystal's structure or ground state is in some doubt; see the notes after the results.", "structure": {"cell": {"a": 3.542, "c": 12.391}, "sites": [["Ti", "2b", "1/3", "2/3", 0], ["Se", "2a", 0, 0, 0.1232], ["Se", "2b", "1/3", "2/3", 0.3775]], "relaxed_in": "r²SCAN+rVV10", "starting_structure": "a calculated one from the Open Quantum Materials Database"}, "values": {"plasma_frequency_eV": 1.55, "rms_fermi_velocity_1e5_m_per_s": 3.03, "resistivity_times_mean_free_path_1e-16_ohm_m2": 78.3, "lowest_plasma_frequency_eV": 0.2, "highest_plasma_frequency_eV": 1.9, "resistivity_times_mean_free_path_along_best_axis_1e-16_ohm_m2": 52.8, "resistivity_times_mean_free_path_along_worst_axis_1e-16_ohm_m2": null}, "measured": ["Measured on TiSe2 (P-3m1): plasma energy 0.992 eV (single crystal, in the basal plane, 300 K, Drude-Lorentz fit to infrared reflectance)."], "ground_state": {"method": "r²SCAN+rVV10", "program": "dft", "energy_above_hull_meV_per_atom": 6, "magnetic_order": "none"}, "notes_on_the_results": {"notes": ["The plasma frequency is 1.90 eV in the ab plane and 0.20 along c, with a root mean square of 1.55. On their own k-mesh, these sums have 0.23 states per eV and atom at the Fermi level.", "The resistivity times λ is 52.8 × 10⁻¹⁶ Ω m² in the ab plane and 2200 along c, with a harmonic mean of 78.3. A product of over 999 isn't given as a value, since it is only rough, and the k-mesh's noise can make it far too low.", "The remaining notes are on the crystal's structure and ground state.", "The crystal lies 6 meV per atom above another structure of this formula, in space group P-3m1."]}, "run_times": {"this_property": ["r²SCAN+rVV10 single point with band energies (6 atoms, 484 k-points, bands at 63 k-points): 23 s on 4 vCPUs (Intel Xeon).", "r²SCAN+rVV10 single point with band energies, 8 runs (6 atoms, 484 k-points): from 10 s (bands at 320 k-points) to 20 s (bands at 1,944 k-points) on 16 vCPUs, summing to 1.8 min.", "BoltzTraP2, band interpolation and Boltzmann transport, 5 runs (6 atoms, 9 bands): from 5 s (63 irreducible k-points) to 34 s (1,944 irreducible k-points) on 4 vCPUs (Intel Xeon), summing to 67 s.", "Together these used 35 vCPU-minutes."]}}